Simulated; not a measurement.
{"formula": "Pt5AuP", "space_group": "P4/mmm", "property": "relaxed structure and formation energy", "method": {"name": "r²SCAN", "program": "our DFT code", "known_error": "On alloys and other crystals with few anions or none in our tests, it missed measured formation enthalpies by 0.05 eV per atom and volumes by 1.5% on average. Its competing phases and elements may have used any of our builds. Put on one zero, their energies agreed within 0.13 meV per atom in nine of ten, but about one magnetic run in fifty ended in another state."}, "notes": ["A learned potential took the relaxation's first steps, and DFT finished it. No distortion of lower symmetry was looked for, except any that an order of spins or orbitals brings, so the crystal may be unstable against one.", "The values with spin–orbit coupling rest on a further run, with no atom moved. All the others leave it out. In our tests on six compounds, our DFT code and VASP differed by 0.01 eV per atom on average in the coupling's effect on the formation energy.", "The hull is built from a list of measured and predicted phases of these elements, in the same method. Most of those were relaxed by a learned potential and then loosely by DFT, which in a few left the potential's cell as it was.", "In our tests the cohesive energies of 22 transition metals missed by 0.4 eV per atom on average, and a compound carries its elements' errors in proportion.", "The states at the Fermi level are averaged over about 0.1 eV.", "A label such as Pt1 counts that element's sites, in the structure's order.", "The formation energy is relative to fcc Pt, fcc Au and black P (measured enthalpies usually start from red P or else from white P, which lies higher).", "Our list of phases has no other structure of this formula, so none was compared."], "structure": {"cell": {"a": 3.907, "c": 7.153}, "sites": [["Pt", "1a", 0, 0, 0], ["Pt", "4i", 0, 0.5, 0.3002], ["Au", "1c", 0.5, 0.5, 0], ["P", "1b", 0, 0, 0.5]], "relaxed_in": "r²SCAN", "before_relaxation": {"source": "a calculated one from the Alexandria database", "space_group": "P4/mmm", "cell": {"a": 3.951, "c": 7.165}, "sites": [["Pt", "1a", 0, 0, 0], ["Pt", "4i", 0, 0.5, 0.2998], ["Au", "1c", 0.5, 0.5, 0], ["P", "1b", 0, 0, 0.5]]}}, "values": {"formation_energy_eV_per_atom": -0.195, "energy_above_hull_meV_per_atom": 28, "cohesive_energy_eV_per_atom": 5.22, "band_gap_eV": 0.0, "states_at_fermi_level_per_eV_per_atom": 0.63, "unenhanced_sommerfeld_coefficient_mJ_per_K2_per_mol_of_atoms": 1.49, "density_g_per_cm3": 18.3, "volume_Å3_per_atom": 15.6, "magnetic_order": "none", "formation_energy_with_spin_orbit_eV_per_atom": -0.173, "band_gap_with_spin_orbit_eV": 0.0, "states_at_fermi_level_with_spin_orbit_per_eV_per_atom": 0.64, "dimensions_of_bonding": 3, "is_polar": false, "nearest_neighbours_Å": {"Pt–P": 2.42, "Pt–Au": 2.76}, "neighbours": {"Pt1": "4 Au at 2.76 Å and 8 Pt at 2.90 Å [cuboctahedron]", "Pt2": "2 P at 2.42 Å (108° apart), 7 Pt (4 at 2.76, 1 at 2.86 and 2 at 2.90 Å) and 2 Au at 2.90 Å", "Au": "12 Pt (4 at 2.76 and 8 at 2.90 Å) [cuboctahedron]", "P": "8 Pt at 2.42 Å [PPt₈ cube]"}, "shortest_distances_of_other_pairs_Å": {"Au–Au": 3.91}, "lowest_mixture_of_other_formulas": [{"formula": "Pt5P2", "space_group": "C2/c", "share_of_atoms": 0.5, "formation_energy_eV_per_atom": -0.445, "structure_is_from": "the Materials Project"}, {"formula": "Pt", "share_of_atoms": 0.357}, {"formula": "Au", "share_of_atoms": 0.143}], "energy_above_that_mixture_meV_per_atom": 28}, "notes_on_the_results": {"notes": ["The relaxed crystal is itself among the listed phases, one built by analogy.", "No lower state came from starting with parallel or opposed spins."]}, "run_times": {"relaxation_and_ground_state": ["The learned potential PET-MAD, first guess at the structure, which DFT may not use (7 atoms): 10 s on 4 vCPUs (AMD EPYC).", "Our DFT code, r²SCAN single point, 12 runs: from 9 s (7 atoms, 294 k-points, light settings) to 32 s (14 atoms, 196 k-points, spin-polarised, light settings) on 4 vCPUs (Intel Xeon), summing to 3.4 min.", "Our DFT code, r²SCAN single point (14 atoms, 192 k-points, spin-polarised, light settings): 12 s on 16 vCPUs (AMD EPYC).", "Our DFT code, r²SCAN relaxation (7 atoms, 384 k-points, 4 steps): 18 s on 4 vCPUs (Intel Xeon).", "Our DFT code, r²SCAN relaxation (7 atoms, 810 k-points, 5 steps): 13 s on 16 vCPUs (Intel Xeon).", "Our DFT code, r²SCAN single point with band energies (7 atoms, 392 k-points, bands at 205 k-points): 26 s on 4 vCPUs (Intel Xeon).", "Our DFT code, r²SCAN single point with density of states (7 atoms, 216 k-points, 1,728-point k-mesh for the density of states): 24 s on 4 vCPUs (Intel Xeon).", "Our DFT code, r²SCAN+SOC single point with density of states (7 atoms, 216 k-points, 1,728-point k-mesh for the density of states): 16 s on 16 vCPUs (Intel Xeon).", "Together these used 30 vCPU-minutes."]}}